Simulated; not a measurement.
{"formula": "C16H10O4", "space_group": "P2_1/c", "property": "orbital make-up of the electronic states", "method": {"name": "r²SCAN+rVV10, with Löwdin's projections of the states", "program": "our DFT code", "known_error": "In our tests on 61 crystals, our DFT code and VASP agreed within 0.05 eV on a centre and 1 point on a share nine times in ten, but another choice of orbitals often changes a share by 10 to 60% of itself, and typically moves a centre by 0.1 eV, or by 0.3 for an early metal's d and 0.7 for a metal's p."}, "notes": ["Our DFT code projects the states on free atoms' orbitals, made orthogonal by Löwdin's method, and our own script averages over energy, so counts and shares are approximate.", "A shell's centre is the mean energy of the middle 80% of its filled states, over all its element's atoms, and its marks are the means around their 10% and 90% points. Its count includes its share of the bonds, so a formally empty shell has one too.", "Energies are from the valence-band top, and states are counted down to −12 eV. A shell may have gaps between its marks, so its centre is a mean and needn't be a level. Weight in a distant band can pull a mark far out, and the centre too.", "The shares of the highest filled and the lowest empty state are means over any states that are degenerate with them. Those within 0.3 eV can differ, since a flatter band nearby can outweigh that state.", "The rest of the states lies in shells that aren't named, such as most elements' outer s, or in no orbital, as between the atoms."], "caution": "Some of these results are doubtful; see the notes after them.", "structure": {"cell": {"a": 10.993, "b": 5.321, "c": 10.802, "beta": 114.25}, "sites": [["C", "4e", 0.0401, 0.1012, 0.4958], ["C", "4e", 0.0547, 0.2171, 0.3893], ["C", "4e", 0.1482, 0.0869, 0.9458], ["C", "4e", 0.1854, 0.0951, 0.0834], ["C", "4e", 0.2733, 0.556, 0.6918], ["C", "4e", 0.3219, 0.5412, 0.8305], ["C", "4e", 0.4036, 0.6164, 0.2721], ["C", "4e", 0.4064, 0.7465, 0.3817], ["H", "4e", 0.0051, 0.1666, 0.2837], ["H", "4e", 0.1858, 0.5438, 0.3935], ["H", "4e", 0.2991, 0.1025, 0.3879], ["H", "4e", 0.448, 0.0561, 0.7585], ["H", "4e", 0.4613, 0.6988, 0.4871], ["O", "4e", 0.1203, 0.2141, 0.6155], ["O", "4e", 0.323, 0.7348, 0.1551]], "relaxed_in": "r²SCAN+rVV10", "starting_structure": "a measured one from the Crystallography Open Database"}, "values": {"filled_shells": {"C 2p": {"electrons_per_atom": 2.6, "centre_eV": -5.89, "lower_mark_eV": -10.3, "upper_mark_eV": -1.9}, "H 1s": {"electrons_per_atom": 0.7, "centre_eV": -7.63, "lower_mark_eV": -10.8, "upper_mark_eV": -5.6}, "O 2p": {"electrons_per_atom": 4.0, "centre_eV": -6.61, "lower_mark_eV": -10.3, "upper_mark_eV": -3.3}}, "shares_within_0.3_eV_of_the_valence_band_top_percent": {"C 2p": 97, "O 2p": 2, "the rest": 1}, "shares_within_0.3_eV_of_the_conduction_band_bottom_percent": {"C 2p": 79, "O 2p": 17, "the rest": 4}, "shares_of_the_highest_filled_state_percent": {"C 2p": 98, "O 2p": 1, "the rest": 1}, "shares_of_the_lowest_empty_state_percent": {"C 2p": 78, "O 2p": 18, "the rest": 3}}, "ground_state": {"method": "r²SCAN+rVV10", "program": "our DFT code", "energy_above_hull_meV_per_atom": 326, "magnetic_order": "none"}, "notes_on_the_results": {"notes": ["What a shell has below the lowest energy that is counted, as in the 2s bands of N, O and F, is left out, so its count can be short. That limit may run through a band here, so the marks and centres of C 2p, H 1s and O 2p may depend on it.", "The remaining notes are on the crystal's structure and ground state.", "In our tests on crystals of molecules, so narrow a gap in r²SCAN+rVV10 was typically 25 to 40% narrower than HSE06's, which may itself be too narrow."]}, "run_times": {"this_property": ["Our DFT code, r²SCAN+rVV10 single point with density of states (60 atoms, 45 k-points, 396-point k-mesh for the density of states): 88 s on 16 vCPUs (AMD EPYC)."]}}